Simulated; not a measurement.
{"formula": "NbPt5Al4", "space_group": "Pmmm", "property": "Bader charges", "method": {"name": "r²SCAN, with Bader's analysis of the density", "program": "our DFT code", "known_error": "In our tests on over 100 crystals, our DFT code's and VASP's mean charges of an element differed by 0.01 e in the median, and by about 0.3 e at most, in perchlorates, where our DFT code's match a calculation with all the electrons."}, "notes": ["Sites are numbered by element in the order of the structure's list, and are given only where an element's atoms differ by 0.05 e or more.", "A Bader charge is not an oxidation state: in a salt it's usually smaller, and in an alloy it also counts how the atoms share the space.", "Our own script averages the atoms' charges, and gives any maximum of the density on a bond between two like atoms of a non-metal or metalloid to those atoms.", "Electrons between the atoms, as in an electride, count as an atom's unless the density has a maximum there.", "The values leave out spin–orbit coupling."], "values": {"mean_charges_e": {"Nb": 1.23, "Pt": -1.97, "Al": 2.15}, "charges_of_unlike_sites_e": {"Pt1": -2.11, "Pt2": -1.75, "Pt3": -2.11}, "mean_basin_volumes_Å3": {"Nb": 13.7, "Pt": 22.9, "Al": 5.0}}, "structure": {"cell": {"a": 2.823, "b": 3.142, "c": 16.679}, "sites": [["Nb", "1a", 0, 0, 0], ["Pt", "1h", 0.5, 0.5, 0.5], ["Pt", "2t", 0.5, 0.5, 0.1164], ["Pt", "2t", 0.5, 0.5, 0.3052], ["Al", "2q", 0, 0, 0.2083], ["Al", "2q", 0, 0, 0.4024]], "relaxed_in": "r²SCAN", "starting_structure": "a calculated one from the Alexandria database"}, "ground_state": {"method": "r²SCAN", "program": "our DFT code", "energy_above_hull_meV_per_atom": 97, "magnetic_order": "none"}, "run_times": {"this_property": ["Our DFT code, r²SCAN single point with Bader charges (10 atoms, 576 k-points): 66 s on 4 vCPUs (Intel Xeon)."]}}